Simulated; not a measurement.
{"formula": "Cs2BeSnTe4", "space_group": "Fddd", "property": "relaxed structure and formation energy", "method": {"name": "r²SCAN+rVV10", "program": "dft"}, "notes": ["A learned potential took the relaxation's first steps, and DFT finished it. No distortion of lower symmetry was looked for, except any that an order of spins or orbitals brings, so the crystal may be unstable against one.", "The values with spin–orbit coupling rest on a further run, with no atom moved. All the others leave it out.", "The hull is built from a list of measured and predicted phases of these elements, in the same method. Most of those were relaxed by a learned potential and then loosely by DFT, which in a few left the potential's cell as it was.", "The formation energy is relative to bcc Cs, hcp Be, grey Sn and trigonal Te.", "Our list of phases has no other structure of this formula, so none was compared.", "The gap in r²SCAN+rVV10 is typically 20 to 30% too narrow, by our tests.", "With spin–orbit coupling a gap in r²SCAN+rVV10 is usually too narrow, so it needn't be nearer the real one than the gap without."], "values": {"formation_energy_eV_per_atom": -0.734, "energy_above_hull_meV_per_atom": 43, "cohesive_energy_eV_per_atom": 3.1, "band_gap_eV": 1.34, "gap_is_direct": false, "least_direct_gap_eV": 1.44, "density_g_per_cm3": 4.65, "volume_Å3_per_atom": 40.35, "magnetic_order": "none", "formation_energy_with_spin_orbit_eV_per_atom": -0.729, "band_gap_with_spin_orbit_eV": 1.22, "least_direct_gap_with_spin_orbit_eV": 1.4, "dimensions_of_bonding": 3, "is_polar": false, "nearest_neighbours_Å": {"Be–Te": 2.52, "Sn–Te": 2.73, "Cs–Te": 3.9}, "neighbours": {"Cs": "8 Te at 3.90 to 4.18 Å", "Be": "4 Te at 2.52 Å [BeTe₄ tetrahedron, angles 107 to 113°]", "Sn": "4 Te at 2.73 Å [SnTe₄ tetrahedron, angles 95 to 119°]", "Te": "1 Be at 2.52 Å, 1 Sn at 2.73 Å and 4 Cs at 3.90 to 4.18 Å"}, "shortest_distances_of_other_pairs_Å": {"Be–Sn": 3.34}, "lowest_mixture_of_other_formulas": [{"formula": "Cs3SnTe3", "space_group": "C2/c", "share_of_atoms": 0.35, "formation_energy_eV_per_atom": -1.072, "structure_is_from": "the Materials Project"}, {"formula": "Cs2SnTe4", "space_group": "Pnma", "share_of_atoms": 0.35, "formation_energy_eV_per_atom": -0.778, "structure_is_from": "the Materials Project"}, {"formula": "BeTe", "space_group": "F-43m", "share_of_atoms": 0.25, "formation_energy_eV_per_atom": -0.461, "structure_is_from": "the Materials Project"}, {"formula": "SnTe", "space_group": "Fm-3m", "share_of_atoms": 0.05, "formation_energy_eV_per_atom": -0.283, "structure_is_from": "the Materials Project"}], "energy_above_that_mixture_meV_per_atom": 43}, "structure": {"origin_choice": 2, "cell": {"a": 6.671, "b": 14.556, "c": 26.598}, "sites": [["Cs", "16g", 0.125, 0.125, 0.3084], ["Be", "8a", 0.125, 0.125, 0.125], ["Sn", "8b", 0.125, 0.125, 0.625], ["Te", "32h", 0.0997, 0.2802, 0.4305]], "relaxed_in": "r²SCAN+rVV10", "before_relaxation": {"source": "a calculated one from the Alexandria database", "space_group": "Fddd", "origin_choice": 2, "cell": {"a": 6.759, "b": 15.641, "c": 26.94}, "sites": [["Cs", "16g", 0.125, 0.125, 0.3076], ["Be", "8a", 0.125, 0.125, 0.125], ["Sn", "8b", 0.125, 0.125, 0.625], ["Te", "32h", 0.0969, 0.2824, 0.4277]]}}, "notes_on_the_results": {"notes": ["Through its 4 Te, Be shares edges with 2 Sn. Through its 4 Te, Sn shares edges with 2 Be. That count leaves out Cs.", "No moments survive from a start with parallel spins.", "The band gap is indirect, from Γ to a point near k = (0.33, 1, 1). The least direct gap lies at a point near k = (0.6, 0, 0). Here k is in the reciprocal axes of the conventional cell."], "on_the_method": {"known_error": "On compounds with a large volume per atom in our tests, it missed measured formation enthalpies by 0.06 eV per atom and volumes by 1.7% on average. Its competing phases and elements may have used any of our builds. Put on one zero, their energies agreed within 0.13 meV per atom in nine of ten, but about one magnetic run in fifty ended in another state."}}, "run_times": {"relaxation_and_ground_state": ["The learned potential PET-MAD, first guess at the structure, which DFT may not use (16 atoms): 17 s on 4 vCPUs (AMD EPYC).", "r²SCAN+rVV10 single point, 2 runs (16 atoms): 16 s (12 k-points) and 34 s (20 k-points, spin-polarised) on 4 vCPUs (Intel Xeon).", "r²SCAN+rVV10 relaxation, 2 runs (16 atoms): 13 s (81 k-points, 2 steps) and 19 s (20 k-points, 6 steps) on 16 vCPUs (Intel Xeon).", "r²SCAN+rVV10 single point with band energies, 3 runs (16 atoms, 20 k-points): from 12 s (bands at 24 k-points) to 17 s (bands at 28 k-points) on 16 vCPUs (Intel Xeon), summing to 45 s.", "r²SCAN+rVV10 single point with band energies (16 atoms, 20 k-points, bands at 6 k-points): 22 s on 4 vCPUs (Intel Xeon).", "r²SCAN+rVV10+SOC single point with band energies, 2 runs (16 atoms, 12 k-points): 30 s (bands at 11 k-points) and 30 s (with a search for the band edges over many further k-points) on 16 vCPUs (Intel Xeon).", "Together these used 42 vCPU-minutes."]}}